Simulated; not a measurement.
{"formula": "Ca2Cu3In5", "space_group": "Cmc2_1", "property": "orbital make-up of the electronic states", "method": {"name": "r²SCAN, with Löwdin's projections of the states", "program": "our DFT code", "known_error": "In our tests on 61 crystals, our DFT code and VASP agreed within 0.05 eV on a centre and 1 point on a share nine times in ten, but another choice of orbitals often changes a share by 10 to 60% of itself, and typically moves a centre by 0.1 eV, or by 0.3 for an early metal's d and 0.7 for a metal's p."}, "notes": ["Our DFT code projects the states on free atoms' orbitals, made orthogonal by Löwdin's method, and our own script averages over energy, so counts and shares are approximate.", "A shell's centre is the mean energy of the middle 80% of its filled states, over all its element's atoms, and its marks are the means around their 10% and 90% points. Its count includes its share of the bonds, so a formally empty shell has one too.", "Energies are from the Fermi level, and states are counted down to −12 eV, or −17 for In 5s and In 5p. A shell may have gaps between its marks, so its centre is a mean and needn't be a level. Weight in a distant band can pull a mark far out, and the centre too.", "Densities of states are of both spins, and are converged to about 5%, except beside narrow peaks and in dips. Those at the Fermi level are averaged over about 0.1 eV, so beside a steep edge they take in its tail.", "The rest of the states lies in shells that aren't named, such as most elements' outer s, or in no orbital, as between the atoms. Most metals' empty p shells aren't projected on, so their neighbours' counts and shares take in part of that weight.", "The empty d shell of Ca is projected on for the shares, and not for the counts.", "The d shell of Ca is wide enough to take in part of the neighbours' states, so its weight at the Fermi level can be too high.", "These states are calculated without spin–orbit coupling, which would split In 5p."], "values": {"filled_shells": {"Cu 3d": {"electrons_per_atom": 9.8, "centre_eV": -3.15, "lower_mark_eV": -3.7, "upper_mark_eV": -2.6}, "In 5s": {"electrons_per_atom": 1.3, "centre_eV": -5.48, "lower_mark_eV": -8.3, "upper_mark_eV": -1.5}, "In 5p": {"electrons_per_atom": 2.5, "centre_eV": -2.74, "lower_mark_eV": -6.6, "upper_mark_eV": -0.5}}, "states_at_the_fermi_level_per_eV_per_atom": 0.38, "mean_states_per_eV_per_atom_in_ranges_from_the_fermi_level": {"−1.5 to 0 eV": 0.43, "−0.3 to 0 eV": 0.38, "0 to 0.3 eV": 0.32, "0 to 1.5 eV": 0.3}, "shares_at_the_fermi_level_percent": {"In 5p": 55, "Ca 3d": 20, "In 5s": 9, "Cu 3d": 6, "the rest": 10}, "states_at_the_fermi_level_per_eV_per_atom_of_its_element": {"Ca 3d": 0.38, "Cu 3d": 0.078, "In 5s": 0.066, "In 5p": 0.41}}, "structure": {"cell": {"a": 4.467, "b": 26.19, "c": 7.245}, "sites": [["Ca", "4a", 0, 0.0216, 0], ["Ca", "4a", 0, 0.3243, 0.0652], ["Cu", "4a", 0, 0.1108, 0.7466], ["Cu", "4a", 0, 0.2728, 0.5731], ["Cu", "4a", 0, 0.4536, 0.7857], ["In", "4a", 0, 0.0973, 0.3686], ["In", "4a", 0, 0.2068, 0.867], ["In", "4a", 0, 0.209, 0.2733], ["In", "4a", 0, 0.3763, 0.5219], ["In", "4a", 0, 0.4465, 0.1725]], "relaxed_in": "r²SCAN", "starting_structure": "a calculated one from the Alexandria database"}, "ground_state": {"method": "r²SCAN", "program": "our DFT code", "energy_above_hull_meV_per_atom": 60, "magnetic_order": "none"}, "notes_on_the_results": {"notes": ["Within 1.5 eV of the Fermi level the density of states, per eV and atom and averaged over about 0.1 eV, is highest (0.48) at −0.90 eV. Within 1.5 eV of the Fermi level it is lowest (0.23) at +1.00 eV."]}, "run_times": {"this_property": ["Our DFT code, r²SCAN single point with density of states, 2 runs (20 atoms, 320 k-points, 2,025-point k-mesh for the density of states): 9.0 to 9.5 min each on 16 vCPUs (Intel Xeon).", "Of these, the runs added for the analysis of the shells (methods run: r²SCAN) used 2.5 vCPU-hours.", "Of these, the runs added for the analysis of the Fermi level (methods run: r²SCAN) used 2.4 vCPU-hours.", "A calculation may also rest on runs that weren't added for it."]}}